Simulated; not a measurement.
{"formula": "KTl2MoF6", "space_group": "Fm-3m", "property": "phonon spectrum", "method": {"name": "harmonic phonons by finite displacements in r²SCAN+U", "program": "Our DFT code for the forces and phonopy 4.13 for the interpolation, with our own scripts for the force constants and sums", "known_error": "In our tests of r²SCAN, 11 of 136 crystals with a measured structure had an imaginary mode, and in 7 crystals whose lowest mode was at 20i to 73i cm⁻¹, VASP's lay within 9 cm⁻¹ of it."}, "notes": ["The force constants are from frozen waves at 3 distinct wavevectors, on a superlattice that is at least 12 Å across.", "The LO–TO splitting is from Born charges and ε∞ found by perturbation theory in our DFT code with PBEsol+U, on the crystal as relaxed in PBEsol+U, with a U of 4.38 eV on Mo, so the longitudinal modes and the highest frequency are less sure than the rest.", "The zone's boundary is listed only where a wave doubles the cell.", "The dispersion's lines are in the reciprocal axes of the conventional cell, and run from Γ up to the wave that doubles the primitive cell. A point with * is interpolated, which is least sure for the lowest branches, and can make a real mode imaginary. At ζ = 0 the longitudinal modes have their shift for that direction.", "A negative frequency is an imaginary one.", "The vibrations are calculated without spin–orbit coupling, which can shift them with such heavy atoms.", "The remaining notes are on the crystal's structure and ground state.", "The gap in r²SCAN+U may be too narrow, but a U on Mo or W can also open a gap in a crystal that is really a metal.", "r²SCAN+U can choose the wrong magnetic order, or give one to a crystal that really has none."], "caution": "Some of these results are doubtful; see the notes after them.", "structure": {"cell": {"a": 9.056}, "sites": [["K", "4a", 0, 0, 0], ["Tl", "8c", 0.25, 0.25, 0.25], ["Mo", "4b", 0.5, 0.5, 0.5], ["F", "24e", 0.2731, 0, 0]], "relaxed_in": "r²SCAN+U (U = 2.7 eV on Mo)", "starting_structure": "a measured one from the Crystallography Open Database"}, "values": {"has_imaginary_modes": true, "most_imaginary_frequency_cm-1": -94, "most_imaginary_at": "Γ", "highest_frequency_cm-1": 545, "optical_frequencies_at_gamma_cm-1": [-94, -94, -94, -42, -42, -42, -39, -39, -39, 118, 118, 118, 129, 129, 129, 152, 152, 152, 236, 236, 236, 471, 471, 484, 484, 484, 545], "frequencies_at_zone_boundary_cm-1": {"X": [-91, -74, -74, -44, -44, -12, 17, 17, 42, 42, 53, 76, 107, 107, 131, 131, 137, 157, 157, 166, 174, 237, 237, 262, 470, 483, 483, 494, 495, 541], "L": [-84, -84, -84, -29, -29, -17, -17, 25, 32, 53, 53, 104, 114, 114, 123, 137, 137, 159, 182, 182, 196, 202, 202, 227, 475, 475, 481, 481, 530, 544]}, "dispersion_cm-1": {"(ζ, 0, 0)": {"ζ = 0": [-94, -94, -94, -42, -42, -39, -39, -39, 0, 0, 0, 72, 118, 118, 118, 129, 129, 129, 152, 152, 188, 236, 236, 237, 471, 471, 484, 484, 530, 545], "ζ = 1/2*": [-93, -84, -84, -44, -44, -26, -26, -22, 26, 26, 45, 103, 112, 112, 131, 131, 133, 147, 154, 154, 185, 227, 237, 237, 471, 476, 484, 484, 522, 544], "ζ = 1": [-91, -74, -74, -44, -44, -12, 17, 17, 42, 42, 53, 76, 107, 107, 131, 131, 137, 157, 157, 166, 174, 237, 237, 262, 470, 483, 483, 494, 495, 541]}, "(ζ, ζ, 0)": {"ζ = 0": [-94, -94, -94, -42, -42, -39, -39, -39, 0, 0, 0, 72, 118, 118, 118, 129, 129, 129, 152, 152, 188, 236, 236, 237, 471, 471, 484, 484, 530, 545], "ζ = 1/2*": [-84, -83, -83, -27, -27, -22, -15, -8, 36, 36, 54, 86, 113, 127, 134, 137, 138, 139, 162, 182, 187, 202, 225, 242, 473, 474, 481, 487, 523, 543], "ζ = 1": [-91, -74, -74, -44, -44, -12, 17, 17, 42, 42, 53, 76, 107, 107, 131, 131, 137, 157, 157, 166, 174, 237, 237, 262, 470, 483, 483, 494, 495, 541]}, "(ζ, ζ, ζ)": {"ζ = 0": [-94, -94, -94, -42, -42, -39, -39, -39, 0, 0, 0, 72, 118, 118, 118, 129, 129, 129, 152, 152, 188, 236, 236, 237, 471, 471, 484, 484, 530, 545], "ζ = 1/4*": [-89, -89, -89, -36, -36, -30, -30, -23, 35, 35, 36, 83, 115, 115, 126, 134, 134, 140, 163, 163, 195, 224, 224, 230, 473, 473, 483, 483, 530, 545], "ζ = 1/2": [-84, -84, -84, -29, -29, -17, -17, 25, 32, 53, 53, 104, 114, 114, 123, 137, 137, 159, 182, 182, 196, 202, 202, 227, 475, 475, 481, 481, 530, 544]}}, "density_of_states": {"bin_width_cm-1": 40, "percent_of_modes": [7, 7, 7, 17, 9, 8, 2, 0, 0, 0, 0, 7, 8, 5], "percent_imaginary": 23.4}, "mean_frequency_cm-1": null, "zero_point_energy_meV_per_atom": null, "vibrational_entropy_J_per_K_mol_atoms": null, "isochoric_heat_capacity_J_per_K_mol_atoms": null}, "ground_state": {"method": "r²SCAN+U", "program": "our DFT code", "energy_above_hull_meV_per_atom": 14, "magnetic_order": "ferromagnetic", "kind_of_order_is_decided_in_this_method": false}, "notes_on_the_results": {"notes": ["There are imaginary modes at 3 of the 3 wavevectors that were calculated. The lowest calculated mode is 94i cm⁻¹ at Γ. It has 100% of its kinetic energy on F. F moves furthest. So the crystal would distort at 0 K, unless zero-point motion prevents it. Heat can make such a structure stable, which harmonic phonons can't show.", "The optical frequencies at Γ are without the shift of the longitudinal modes, which takes none above the highest.", "The sums over the modes don't count as values, since they need every mode to be real. With every imaginary mode, which is 23.4% of all, taken as a real one of the same size, the sums over the zone give a mean frequency of 185 cm⁻¹, a zero-point energy of 34.3 meV per atom, and at 298 K an entropy of 41.2 and a heat capacity of 22.5 J/(K·mol of atoms). The lowest gap in the spectrum runs from 262 to 470 cm⁻¹.", "The forces are those of its calculated ferromagnetic order at 0 K.", "The remaining notes are on the crystal's structure and ground state.", "The magnetic order is undecided, since the lowest states are too close to rank with confidence."]}, "run_times": {"this_property": ["Our DFT code, r²SCAN+U single point (10 atoms, 128 k-points, spin-polarised): 13 s on 4 vCPUs (AMD EPYC).", "Our DFT code, r²SCAN+U single point, 12 runs (spin-polarised): from 14 s (10 atoms, 128 k-points) to 30 s (20 atoms, 64 k-points) on 16 vCPUs (AMD EPYC), summing to 4.7 min.", "Our DFT code, PBEsol+U single point, 2 runs (10 atoms, spin-polarised): 7 s (4×4×4 k-mesh) and 10 s (6×6×6 k-mesh) on 4 vCPUs (AMD EPYC).", "Our DFT code, PBEsol+U relaxation (10 atoms, 4×4×4 k-mesh, spin-polarised, 4 steps): 11 s on 4 vCPUs (AMD EPYC).", "Our DFT code, PBEsol+U single point with band energies, 3 runs (10 atoms, 6×6×6 k-mesh, spin-polarised): from 10 s (bands at 13 k-points) to 17 s (bands at 32 k-points) on 4 vCPUs (AMD EPYC), summing to 38 s.", "Our DFT code, PBEsol+U DFPT permittivity and Born charges with their ground state (10 atoms, 5×5×5 k-mesh, further k-points of its own for the field's response, spin-polarised): 16 s on 16 vCPUs (AMD EPYC).", "phonopy, phonon spectrum and thermal properties from given force constants (10 atoms): 3 s on 4 vCPUs (AMD EPYC).", "phonopy, phonon density of states from given force constants (10 atoms): 3 s on 4 vCPUs (AMD EPYC).", "phonopy, phonon dispersion from given force constants (10 atoms): 2 s on 4 vCPUs (AMD EPYC).", "Together these used 86 vCPU-minutes."]}}